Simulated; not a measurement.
{"step": "SiH3CH2CHCH2* → CH2CHCH2* + SiH3*", "face": "δ-Ni₂Si(100)", "about": "Part of a network of reactions for the thermal atomic layer deposition of Ni2Si on itself. The slab was cut from the crystal at rev-vdW-DF2's lattice (a = 5.016, b = 3.715, c = 7.040 Å), and is 6.9 Å thick, with its lowest 44% of atoms held and Ni outermost. In rev-vdW-DF2 it had the lowest surface energy, by only 1 to 3%, of 57 endings of 9 low-index faces that aren't polar, each in its smallest cell, at chemical potentials midway between those of the film's equilibria with its two neighbouring solids. In rev-vdW-DF2's tests of this slab with Cl, CO and an adatom, a finer k-mesh than the energies' moved an energy of adsorption by up to 0.007 eV (0.5%), a wider cell (where the site was the same) by 0.009 eV (0.7%), and more held layers by 0.07 eV (5.0%), where the percentages are of those energies' mean size. The film is taken to be this form of the crystal, though it may grow in another, or be amorphous.", "method": "Plane-wave PAW DFT in our DFT code. rev-vdW-DF2 made the structures and vibrations, from starts that learned potentials proposed, and r²SCAN+rVV10, optB88-vdW and RPBE are single points on those structures. optB88-vdW is close kin to rev-vdW-DF2, so their agreement shows little, and RPBE has no dispersion, so it binds large fragments too weakly. A star marks what is adsorbed. Each fragment is alone in its cell on a clean face, where a film that grows is crowded and rough. Energies are electronic, with no zero-point energy unless they say so. The slab is Ni48Si24, with its lowest 32 atoms held, in a cell of 1.05 nm² by 22.5 Å, with a dipole correction. Its k-mesh is 2×2 shifted for structures and 3×3 for energies, which are extrapolated from a Gaussian smearing of 0.2 eV. Each energy had a search for lower electronic states. rev-vdW-DF2's also tested for a magnet, and the other methods have spin only where it found one. Wavenumbers are with the slab held still, so by the reduced mass the stretch of a bond to one of its atoms is too low, by up to about half where that atom is much the lighter. Reactants and products are each at their lowest found, and apart, from runs that aren't among those timed here. For a metal complex that any cycle doses, a whole silane, H2, O2, O3 and N2O, that is only among the forms in which it lands from the gas. Free molecules and solids were relaxed in rev-vdW-DF2 too, in cells and meshes of their own, and each method has one cutoff for them and the slab. Atoms count as bonded within 1.22 times the sum of their covalent radii plus 0.1 Å, and hollows of different stacking aren't told apart.", "search": "The learned potential PET-MAD began 18 scans and 40 guesses with the bonds half made, and refined the lowest, which it also tried at 24 other places. Another learned potential climbed from 32 copies of the lowest tops. DFT tried 4 of the lowest paths, and a lower one may exist. Moves between sites and conformers are taken to be faster than the step. One calculator jumped between all these structures, which is the likely cause of any warning on its trajectory's energy.", "known_errors": ["Against 15 barriers of small molecules on Ru, Rh, Ir and NiAl, derived from measurements (three are those of functionals that match molecular beams, one of them RPBE), the mean absolute error was 0.41 eV (46% of the mean size) in rev-vdW-DF2, 0.50 (55%) in r²SCAN+rVV10, 0.35 (39%) in optB88-vdW and 0.16 (18%) in RPBE. On average rev-vdW-DF2 put the 7 from the gas 0.56 eV (77%) too low, the 5 splittings on the surface 0.29 eV (31%) too low and the 3 recombinations 0.28 eV (22%) too high. In rev-vdW-DF2, 29 differences between them of over 0.2 eV (0.87 on average) were 58% off, and 86% had the right sign. So rev-vdW-DF2 missed our pass mark (0.2 eV and 25%, with differences under 50% off and 85% right in sign). RPBE met it. Trends between faces are barely tested. No measured case had a halogen, a precursor or a large ligand, or was on Mo or a silicide.", "A random 162 steps were searched again on PET-MAD alone, about three times as hard and from another seed. In rev-vdW-DF2 its top was over 0.1 eV lower (about 14% of a typical barrier) in 24, and that much higher in 11. Only 10 of the lower ones were converged saddles that lead to the products, and those were at most 0.5 eV lower.", "As a test of the program alone, VASP made r²SCAN+rVV10 single points on the same structures for 1099 steps of smaller fragments without spin. Its barriers differed from our DFT code's by a mean 0.004 eV (0.6% of their mean size), and by at most 0.03."], "outcome": "The top is a saddle that was converged on DFT's forces, with a negative curvature along its mode. DFT relaxations from its two sides gave the structures before and after it. Those could stop at 0.05 eV/Å, so either may be a shelf and no true minimum.", "top_above_the_reactants_eV": {"rev-vdW-DF2": 1.24, "r²SCAN+rVV10": 1.18, "optB88-vdW": 1.29, "RPBE": 1.35, "range": "0.17 eV, 13% of their mean size (0.11 eV without RPBE)"}, "top_above_the_free_molecule_eV": {"rev-vdW-DF2": -1.54, "r²SCAN+rVV10": -2.0, "optB88-vdW": -1.32, "RPBE": -0.28, "range": "1.72 eV, 134% of their mean size (0.68 eV without RPBE)", "signs": "agree"}, "reaction_energy_eV": {"rev-vdW-DF2": -0.18, "r²SCAN+rVV10": -0.25, "optB88-vdW": -0.08, "RPBE": -0.1, "range": "0.17 eV, 111% of their mean size (0.17 eV without RPBE)", "signs": "agree"}, "rates": {"about": "By transition-state theory, at kT/h over the highest in free energy of the top and the two sides, with no tunnelling, diffusion or count of equivalent paths. Where two fragments meet, a constant is per site, and is to be multiplied by both coverages. The adsorbate's atoms vibrate harmonically on a rigid slab, with imaginary modes and those under 50 cm⁻¹ raised to that, which understates the entropy of what is loosely bound.", "°C": [200, 300, 400], "forward": {"rev-vdW-DF2_zero_point_change_to_the_top_eV": -0.07, "rev-vdW-DF2_prefactor_over_the_top_at_300_°C_per_s": "9.7e+12", "log10_rate_constant_per_s": {"rev-vdW-DF2": [0.4, 2.7, 4.3], "r²SCAN+rVV10": [1.1, 3.2, 4.7], "optB88-vdW": [-0.1, 2.2, 3.9], "RPBE": [-0.7, 1.7, 3.5], "range": [1.8, 1.5, 1.2], "range_without_RPBE": [1.2, 1.0, 0.8]}}, "backward": {"rev-vdW-DF2_zero_point_change_to_the_top_eV": -0.05, "rev-vdW-DF2_prefactor_over_the_top_at_300_°C_per_s": "3.8e+12", "log10_rate_constant_per_s": {"rev-vdW-DF2": [-2.1, 0.5, 2.3], "r²SCAN+rVV10": [-2.2, 0.4, 2.2], "optB88-vdW": [-1.6, 0.9, 2.7], "RPBE": [-2.5, 0.2, 2.1], "range": [0.9, 0.7, 0.6], "range_without_RPBE": [0.6, 0.5, 0.5]}}, "from_the_gas": {"about": "Of an ideal gas that is trapped at every collision, and then either leaves or takes this step, on 15 sites a nm².", "collisions_per_site_and_s_at_10_Pa": [9500.0, 8600.0, 8000.0], "log10_chance_per_collision": {"rev-vdW-DF2": [0.0, 0.0, 0.0], "r²SCAN+rVV10": [0.0, 0.0, 0.0], "optB88-vdW": [0.0, 0.0, 0.0], "RPBE": [-2.8, -3.4, -3.7], "range": [2.8, 3.4, 3.7], "range_without_RPBE": [0.0, 0.0, 0.0]}}}, "in_rev-vdW-DF2": {"apart": {"SiH3CH2CHCH2*": "C to 1 Ni (×2); Si to 2 Ni; H to 1 Ni (×2)", "CH2CHCH2*": "C to 1 Ni (×3)", "SiH3*": "Si to 3 Ni; H to 1 Ni (×2)"}, "along_the_path": {"before": {"eV_against_the_top_on_the_structures_mesh": -0.48, "parting_C6–Si9_Å": 1.95, "bonded": "Si to 2 Ni; H to 1 Ni (×2)"}, "top": {"eV_against_the_top_on_the_structures_mesh": 0.0, "parting_C6–Si9_Å": 2.81, "bonded": "C to 1 Si; Si to 2 Ni and 1 Si; H to 1 Ni (×2)"}, "after": {"eV_against_the_top_on_the_structures_mesh": -0.1, "parting_C6–Si9_Å": 3.66, "bonded": "C to 1 Ni and 1 Si; H to 1 Ni (×3); Si to 2 Ni and 1 Si"}}, "at_the_top": {"bonds_to_the_slab_Å": {"C1–Si(s)": [2.02], "Si9–Ni(s)": [2.22, 2.26], "Si9–Si(s)": [2.54], "H11–Ni(s)": [1.56], "H12–Ni(s)": [1.54]}, "own_bonds_Å": {"C1–H2": 1.14, "C1–C4": 1.46, "C4–C6": 1.36, "Si9–H10": 1.49, "Si9–H11": 1.73, "Si9–H12": 1.75}, "bader_charge_e": -0.32, "bader_charges_e": {"C1": -0.55, "C4": -0.01, "C6": -0.11, "Si9": 1.62}, "work_function_eV": {"clean": 4.95, "with_it": 4.43}, "d_band_centre_of_the_bonded_atoms_when_clean_eV": -1.33, "largest_move_of_a_slab_atom_Å": 0.35, "wavenumbers_cm-1": "146i 93 122 181 187 244 263 290 365 372 420 461 492 673 706 727 863 929 930 961 975 1023 1137 1165 1273 1322 1411 1567 1640 1744 2137 2483 2979 3004 3039 3128", "structure_Å": "C1 0.00 0.00 1.27; H2 -0.86 -0.75 1.21; H3 -0.42 0.90 1.74; C4 1.09 -0.63 2.01; H5 1.38 -1.63 1.66; C6 1.80 -0.06 3.02; H7 1.50 0.89 3.45; H8 2.57 -0.63 3.54; Si9 3.64 1.28 1.38; H10 4.22 1.87 2.63; H11 4.26 -0.33 1.57; H12 2.09 2.06 1.54; Si(s) 0.57 0.67 -0.55; Si(s) 4.35 1.96 -0.96; Ni(s) 4.69 -0.23 0.07; Ni(s) 2.20 2.27 0.02"}}, "doubts": ["Some of these results are doubtful; see the notes after them."], "notes_on_the_results": {"doubts": ["On PET-MAD the molecule broke as it landed in 20 of 112 tries, so it probably also has a faster way to split than this one."]}, "run_times": ["a search for a fragment's poses with the learned potential PET-MAD (84 atoms): 1,146 s on 16 vCPUs (AMD EPYC).", "a search for a step's saddles with the learned potential PET-MAD (84 atoms): 1,536 s on 16 vCPUs (AMD EPYC).", "rev-vdW-DF2 search for a saddle and its ends in our DFT code, with the learned potential PET-MAD choosing the steps, 2 runs (84 atoms): 402 to 601 s each on 16 vCPUs (AMD EPYC).", "rev-vdW-DF2 relaxation of a slab in our DFT code (72 atoms): 23 s on 16 vCPUs (AMD EPYC).", "rev-vdW-DF2 single point on a slab in our DFT code, with a search for lower electronic states, 3 runs (72 to 84 atoms): 21 to 447 s each on 16 vCPUs (AMD EPYC).", "r²SCAN+rVV10 single point on a slab in our DFT code, with a search for lower electronic states, 2 runs (72 to 84 atoms): 89 to 181 s each on 16 vCPUs (AMD EPYC).", "optB88-vdW single point on a slab in our DFT code, with a search for lower electronic states, 2 runs (72 to 84 atoms): 32 to 45 s each on 16 vCPUs (AMD EPYC).", "RPBE single point on a slab in our DFT code, with a search for lower electronic states, 2 runs (72 to 84 atoms): 26 to 35 s each on 16 vCPUs (AMD EPYC).", "searches for saddles and their ends with a learned potential, and not DFT (84 atoms): 44 s on one shared H100.", "rev-vdW-DF2 force constants of an adsorbate by finite differences in our DFT code, 2 runs (84 atoms): 348 to 387 s each on 16 vCPUs (AMD EPYC)."]}